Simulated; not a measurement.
{"material": "amorphous SiO₂/largely crystalline HfO₂ with an oxide layer of 75% Ga and 25% Nd", "family": "dipole layers between amorphous silica and largely crystalline hafnia", "design": {"dopant": "Ga", "codopant": "Nd", "share": 25}, "added_cations_1e14_per_cm2": {"Ga": 5.44, "Nd": 1.81}, "method": "Learned potentials made this structure. NEP89 quenched the two films, and PET-MAD relaxed them, and then, with every mass set to 25 u, melted the middle of the stack at 5000 K, held it at 3200 K for 4.5 ps, cooled it to 1400 K in 9 ps and then to 100 K, and relaxed it. r²SCAN in our DFT code at 500 eV (PAW, Γ point, dipole correction) then relaxed it for up to 12 steps, towards 0.12 eV/Å. Atoms tagged 0 stayed where the potentials put them, and those tagged 2 moved as one body. The undoped stacks' and crystalline oxides' values were calculated beforehand in our DFT code, with the same PAW files. A threshold shift is the vacuum step of a blank, which is the same stack with a layer of HfO₂, less this stack's. The learned potential is poor for open 4f shells, so it melted La in place of Nd, and only the DFT relaxation tells the two apart. There Nd is trivalent, with its 4f electrons held in the core, so their levels are left out of the gap.", "check_against_measurements": "This method missed its check: for six elements, differences between mean shifts were 0.32 V off, where 0.25 was allowed and predicting no change gives 0.44. That supports a large change's direction, and not its size. The other quantities are unchecked. No measured shift was compared for Ga. No measured shift was compared for Nd.", "limits": "There is no silicon channel, gate metal or fixed charge, and the layer was put at the interface by hand. The potentials have no explicit long-range electrostatics. PET-MAD's energies favour large dipoles more than r²SCAN's do, so it probably exaggerates differences between layers. The slab's free faces can set its gap. The melt's height is fixed by an assumed volume for each oxide, which the added thickness mostly repeats.", "note": "This is one small glass. Its step scatters from glass to glass by 0.6 to 1.2 V, depending on the layer, so only the mean of many is a prediction. A state's shares are as our DFT code divides it among the atoms, and another division would give other shares.", "caution": "Some of these results are doubtful; see the notes after them.", "zero_of_the_shifts": "The blank only adds HfO₂ to HfO₂, which should shift nothing, yet its vacuum step lies 0.26 ± 0.05 V from that of the stack with no layer, for an unknown cause. So the zero of these shifts is unsure by about that much, and those from the blank were mostly more negative than the measured ones. This layer's mean shift is negative from the blank and positive from the stack with no layer, so the calculation doesn't show which way it moves a threshold.", "threshold_shift_of_all_cells_V": {"mean": -0.177, "standard_error": 0.075, "cells": 128, "mean_from_the_stack_with_no_layer": 0.088}, "r2SCAN": {"vacuum_step_hafnia_less_silica_eV": -1.491, "slab_gap_eV": 3.993, "highest_filled_state_shares": {"O": 0.95, "Si": 0.01, "Hf": 0.02, "Ga": 0.01, "Nd": 0.0}, "lowest_empty_state_shares": {"O": 0.58, "Si": 0.02, "Hf": 0.25, "Ga": 0.14, "Nd": 0.02}, "threshold_shift_V": 0.195, "largest_force_left_eV_per_angstrom": 0.101, "dopants": {"Ga": {"effective_coordination_number": 4.45, "oxygen_bond_angstrom": 1.91, "share_of_its_oxygens_on_Si": 0.4, "share_of_its_oxygens_on_Hf": 0.5}, "Nd": {"effective_coordination_number": 6.08, "oxygen_bond_angstrom": 2.373, "share_of_its_oxygens_on_Si": 0.0, "share_of_its_oxygens_on_Hf": 0.85}}, "Si_O_Si_bridges": 43, "oxygens_on_one_Si": 10, "O_O_bonds": 0}, "structure_from_the_learned_potentials": {"cell_angstrom": [10.5, 10.5, 29.0], "elements": "O O Si O O O O Si O O O Si O O O Si O Si Si O O O O O O O Si O Si Si O O O Si O O Si O Si O Si O O O O Si O O Si O Si O O O O Si O O Si O O Si Si O O Si Si O Si Si O O O O Hf O O O O O O O O O Hf Hf O Hf Hf O O Hf O Hf O O O Hf O Hf Hf O O O O O O Hf Hf O O O Hf Hf O O Hf O Hf O O Hf O O O Hf O O O O Hf Hf O Hf O O O Hf O O O O Hf Hf O O O Ga O O Nd O Nd O Ga O O O O Ga Ga Ga O Ga", "tags": "10001001100001100100101100100110101011111001100111110011100001001111001122121112221222121112211211212121222122111212121122221221111222112111212111111111111111111111", "positions_angstrom": [[6.408, 9.031, 10.027], [10.329, 9.98, 5.592], [3.38, 1.358, 6.295], [6.757, 5.049, 8.489], [0.829, 9.527, 10.058], [6.169, 8.656, 5.791], [4.841, 9.188, 7.974], [3.524, 8.705, 11.884], [3.983, 4.471, 12.111], [3.032, 5.545, 5.366], [8.821, 7.913, 5.668], [7.364, 7.682, 6.335], [7.902, 3.769, 6.52], [8.331, 7.364, 10.612], [3.316, 2.234, 10.762], [0.332, 0.782, 6.41], [10.494, 8.426, 7.7], [4.167, 2.088, 9.349], [10.331, 9.633, 8.789], [9.469, 2.91, 8.516], [9.036, 4.364, 10.786], [4.723, 3.605, 9.116], [5.157, 5.933, 10.301], [5.235, 0.87, 9.601], [10.488, 4.592, 6.812], [1.016, 7.548, 5.401], [10.145, 3.616, 9.843], [3.54, 8.05, 6.029], [9.413, 3.357, 6.955], [4.539, 5.939, 11.803], [0.624, 5.878, 14.929], [0.295, 0.471, 8.014], [0.302, 2.519, 10.844], [10.304, 8.426, 6.07], [3.405, 7.095, 11.866], [1.853, 0.997, 5.974], [0.682, 9.552, 11.668], [7.654, 8.759, 12.736], [3.332, 2.972, 12.247], [8.442, 2.018, 11.752], [10.025, 1.879, 12.132], [9.912, 2.078, 6.088], [6.963, 6.157, 6.031], [6.54, 3.714, 10.833], [0.796, 4.636, 9.29], [3.625, 4.202, 6.133], [1.872, 6.428, 7.532], [2.14, 9.392, 12.359], [7.758, 8.38, 9.45], [3.884, 9.268, 10.428], [5.823, 4.595, 9.696], [0.021, 0.376, 12.272], [3.558, 1.579, 7.902], [3.666, 2.724, 5.443], [7.629, 3.974, 13.191], [5.089, 9.754, 9.468], [4.558, 9.16, 13.079], [4.324, 0.111, 5.828], [2.386, 6.914, 6.048], [5.187, 4.408, 6.5], [7.48, 7.823, 7.934], [8.766, 7.747, 12.175], [4.714, 9.126, 6.372], [2.556, 3.998, 7.356], [10.264, 8.333, 12.111], [9.543, 6.298, 14.832], [7.895, 3.554, 11.661], [1.95, 3.188, 13.014], [6.7, 4.818, 6.877], [1.29, 4.928, 7.768], [9.005, 6.562, 13.29], [8.812, 9.619, 9.312], [6.38, 5.733, 23.569], [1.13, 8.487, 21.808], [2.899, 3.069, 18.393], [1.122, 5.76, 21.617], [9.992, 4.671, 19.987], [3.532, 6.845, 16.587], [1.11, 7.087, 17.543], [4.634, 8.489, 21.797], [4.632, 0.514, 21.612], [6.38, 0.483, 23.564], [6.0, 9.508, 15.155], [2.877, 5.735, 23.563], [9.882, 9.607, 22.106], [8.128, 1.77, 23.202], [2.784, 4.479, 20.001], [8.129, 7.019, 23.199], [1.125, 5.925, 19.443], [6.347, 0.925, 18.079], [1.354, 4.619, 17.896], [4.63, 1.772, 23.195], [4.628, 3.238, 21.806], [4.61, 0.348, 19.342], [6.378, 6.712, 18.871], [9.88, 8.172, 23.634], [2.979, 7.002, 19.329], [8.06, 0.294, 19.357], [6.378, 8.175, 23.621], [2.046, 5.584, 16.269], [4.63, 7.024, 23.19], [10.446, 3.01, 16.14], [6.378, 2.924, 23.63], [6.37, 9.914, 20.052], [1.126, 3.235, 21.806], [9.877, 5.73, 23.569], [8.136, 8.484, 21.808], [1.2, 0.431, 19.39], [9.875, 4.354, 22.099], [9.876, 2.922, 23.626], [8.213, 9.678, 17.502], [9.606, 7.129, 19.158], [4.598, 5.766, 19.521], [2.876, 4.355, 22.099], [2.823, 9.815, 19.982], [2.883, 8.174, 23.62], [2.747, 8.539, 17.666], [9.883, 0.482, 23.578], [8.147, 5.687, 19.504], [6.742, 6.977, 14.924], [2.877, 2.924, 23.626], [2.883, 9.607, 22.095], [8.135, 0.508, 21.621], [4.631, 5.759, 21.613], [6.413, 4.501, 19.986], [1.128, 1.771, 23.198], [2.884, 0.483, 23.563], [4.342, 4.59, 17.937], [4.605, 2.379, 19.241], [8.477, 4.526, 17.938], [3.801, 0.043, 14.68], [6.38, 4.356, 22.1], [8.126, 3.231, 21.806], [1.127, 7.021, 23.198], [0.916, 2.369, 18.955], [5.708, 4.276, 15.379], [8.127, 5.758, 21.617], [9.866, 8.372, 17.622], [2.856, 1.016, 18.195], [4.607, 9.209, 18.059], [1.125, 0.512, 21.617], [3.097, 9.216, 15.847], [6.386, 9.607, 22.095], [6.857, 0.43, 16.241], [5.711, 6.342, 12.85], [0.941, 9.627, 17.804], [8.671, 2.018, 18.695], [6.752, 5.273, 14.195], [9.861, 9.961, 19.853], [9.354, 7.525, 15.904], [6.426, 3.325, 17.786], [4.964, 1.381, 15.8], [5.805, 7.606, 16.813], [7.747, 2.042, 15.674], [4.461, 3.027, 14.97], [8.582, 5.024, 15.244], [2.798, 3.629, 15.791], [4.312, 2.16, 13.317], [2.172, 1.024, 14.806], [9.967, 3.24, 18.042], [1.325, 2.608, 14.705], [6.186, 8.23, 13.634], [10.117, 2.533, 13.646], [8.959, 3.216, 14.954]]}, "structure_after_r2SCAN": {"cell_angstrom": [10.5, 10.5, 29.0], "elements": "O O Si O O O O Si O O O Si O O O Si O Si Si O O O O O O O Si O Si Si O O O Si O O Si O Si O Si O O O O Si O O Si O Si O O O O Si O O Si O O Si Si O O Si Si O Si Si O O O O Hf O O O O O O O O O Hf Hf O Hf Hf O O Hf O Hf O O O Hf O Hf Hf O O O O O O Hf Hf O O O Hf Hf O O Hf O Hf O O Hf O O O Hf O O O O Hf Hf O Hf O O O Hf O O O O Hf Hf O O O Ga O O Nd O Nd O Ga O O O O Ga Ga Ga O Ga", "tags": "10001001100001100100101100100110101011111001100111110011100001001111001122121112221222121112211211212121222122111212121122221221111222112111212111111111111111111111", "positions_angstrom": [[6.406, 9.036, 10.026], [10.329, 9.98, 5.592], [3.38, 1.358, 6.295], [6.757, 5.049, 8.489], [0.845, 9.476, 10.033], [6.169, 8.656, 5.791], [4.841, 9.188, 7.974], [3.498, 8.676, 11.79], [3.877, 4.459, 12.018], [3.032, 5.545, 5.366], [8.821, 7.913, 5.668], [7.364, 7.682, 6.335], [7.902, 3.769, 6.52], [8.359, 7.332, 10.501], [3.234, 2.216, 10.668], [0.332, 0.782, 6.41], [10.494, 8.426, 7.7], [4.166, 2.088, 9.327], [10.331, 9.633, 8.789], [9.469, 2.91, 8.516], [9.055, 4.321, 10.786], [4.723, 3.605, 9.116], [5.083, 5.951, 10.232], [5.24, 0.877, 9.6], [10.488, 4.592, 6.812], [1.016, 7.548, 5.401], [10.162, 3.588, 9.832], [3.54, 8.05, 6.029], [9.413, 3.357, 6.955], [4.453, 5.919, 11.727], [0.651, 5.743, 14.65], [0.295, 0.471, 8.014], [0.278, 2.426, 10.775], [10.304, 8.426, 6.07], [3.314, 7.072, 11.794], [1.853, 0.997, 5.974], [0.678, 9.491, 11.636], [7.712, 8.69, 12.641], [3.248, 2.95, 12.142], [8.376, 1.947, 11.612], [9.95, 1.782, 12.024], [9.912, 2.078, 6.088], [6.963, 6.157, 6.031], [6.519, 3.783, 10.836], [0.812, 4.615, 9.292], [3.625, 4.202, 6.133], [1.872, 6.428, 7.532], [2.152, 9.408, 12.32], [7.755, 8.403, 9.424], [3.84, 9.259, 10.344], [5.799, 4.622, 9.677], [-0.072, 0.278, 12.2], [3.558, 1.579, 7.902], [3.666, 2.724, 5.443], [7.612, 3.854, 13.15], [5.091, 9.762, 9.456], [4.593, 9.112, 12.915], [4.324, 0.111, 5.828], [2.386, 6.914, 6.048], [5.187, 4.408, 6.5], [7.48, 7.823, 7.934], [8.804, 7.67, 12.058], [4.714, 9.126, 6.372], [2.556, 3.998, 7.356], [10.319, 8.225, 12.065], [9.58, 6.198, 14.586], [7.885, 3.503, 11.604], [1.873, 3.14, 12.911], [6.7, 4.818, 6.877], [1.29, 4.928, 7.768], [8.995, 6.397, 13.059], [8.808, 9.646, 9.305], [6.306, 5.524, 23.23], [1.056, 8.278, 21.469], [2.83, 2.907, 18.043], [1.048, 5.551, 21.278], [9.919, 4.44, 19.607], [3.544, 6.734, 16.36], [1.082, 6.975, 17.259], [4.56, 8.28, 21.457], [4.558, 0.305, 21.272], [6.306, 0.274, 23.225], [5.953, 9.387, 14.988], [2.804, 5.526, 23.224], [9.809, 9.398, 21.767], [8.054, 1.561, 22.862], [2.741, 4.29, 19.68], [8.055, 6.81, 22.859], [1.055, 5.791, 19.125], [6.307, 0.779, 17.832], [1.347, 4.513, 17.608], [4.556, 1.563, 22.856], [4.555, 3.029, 21.467], [4.552, 0.201, 19.044], [6.301, 6.546, 18.533], [9.806, 7.963, 23.294], [2.91, 6.827, 19.051], [7.994, 0.108, 19.073], [6.304, 7.966, 23.281], [2.051, 5.484, 16.006], [4.556, 6.815, 22.851], [10.386, 2.9, 15.996], [6.304, 2.715, 23.291], [6.303, 9.703, 19.731], [1.052, 3.026, 21.466], [9.803, 5.521, 23.23], [8.062, 8.275, 21.469], [1.121, 0.281, 19.071], [9.801, 4.145, 21.759], [9.802, 2.713, 23.287], [8.166, 9.541, 17.204], [9.539, 6.926, 18.815], [4.517, 5.578, 19.186], [2.802, 4.146, 21.759], [2.733, 9.607, 19.628], [2.809, 7.965, 23.28], [2.691, 8.448, 17.417], [9.809, 0.273, 23.238], [8.033, 5.532, 19.165], [6.824, 6.919, 14.771], [2.803, 2.714, 23.286], [2.809, 9.398, 21.756], [8.061, 0.299, 21.281], [4.557, 5.55, 21.274], [6.33, 4.324, 19.655], [1.054, 1.562, 22.858], [2.81, 0.274, 23.223], [4.297, 4.406, 17.616], [4.533, 2.212, 18.916], [8.324, 4.346, 17.637], [3.743, -0.029, 14.485], [6.306, 4.147, 21.761], [8.052, 3.022, 21.467], [1.053, 6.812, 22.858], [0.87, 2.215, 18.666], [5.69, 4.191, 15.234], [8.053, 5.55, 21.278], [9.83, 8.253, 17.331], [2.79, 0.841, 17.907], [4.562, 9.097, 17.762], [1.051, 0.303, 21.278], [3.044, 9.09, 15.585], [6.312, 9.398, 21.756], [6.848, 0.312, 16.007], [5.635, 6.285, 12.773], [0.872, 9.52, 17.472], [8.611, 1.856, 18.508], [6.755, 5.214, 14.093], [9.8, 9.739, 19.522], [9.441, 7.493, 15.567], [6.334, 3.132, 17.525], [4.936, 1.296, 15.606], [5.69, 7.507, 16.568], [7.695, 1.984, 15.546], [4.44, 2.952, 14.802], [8.617, 4.982, 15.098], [2.762, 3.493, 15.617], [4.265, 2.123, 13.151], [2.11, 0.93, 14.623], [9.864, 3.125, 17.894], [1.236, 2.502, 14.568], [6.21, 8.158, 13.488], [10.042, 2.439, 13.521], [8.898, 3.163, 14.82]]}, "notes_on_the_results": {"known_limit": "Where our DFT code holds a lanthanide's 4f shell in the core, it uses pslibrary's PAW files with an added f projector. That projector was set by agreement with VASP, so a repeat in VASP isn't wholly independent. "}, "run_times": ["melt and quench of 2 cells with the learned potential PET-MAD, 64 runs (164 atoms): 2,640 to 5,559 s each on 4 vCPUs (AMD EPYC, Intel Xeon).", "r²SCAN relaxation in our DFT code, 128 runs (164 atoms): 117 to 1,167 s each on 16 vCPUs (AMD EPYC, Intel Xeon).", "HSE06 single point in our DFT code, 4 runs (164 atoms): 481 to 775 s each on 16 vCPUs (AMD EPYC, Intel Xeon)."]}